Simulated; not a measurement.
{"formula": "Ag3In", "space_group": "Pm-3m", "property": "relaxed structure and formation energy", "method": {"name": "r²SCAN", "program": "dft", "known_error": "On alloys and other crystals with few anions or none in our tests, it missed measured formation enthalpies by 0.05 eV per atom and volumes by 1.5% on average."}, "notes": ["A learned potential took the relaxation's first steps, and DFT finished it. No distortion of lower symmetry was looked for, except any that an order of spins or orbitals brings, so the crystal may be unstable against one.", "The hull is built from a list of measured and predicted phases of these elements, in the same method. Most of those were relaxed by a learned potential and then loosely by DFT, which in a few left the potential's cell as it was.", "In our tests the cohesive energies of 22 transition metals missed by 0.4 eV per atom on average, and a compound carries its elements' errors in proportion.", "The states at the Fermi level are averaged over about 0.1 eV.", "The formation energy is relative to fcc Ag and tetragonal In.", "A real form can lie above another if it is made at high pressure or temperature. DFT can also misrank two forms, as r²SCAN puts rutile above anatase, and hcp Co above bcc."], "structure": {"cell": {"a": 4.186}, "sites": [["Ag", "3c", 0, 0.5, 0.5], ["In", "1a", 0, 0, 0]], "relaxed_in": "r²SCAN", "before_relaxation": {"source": "a measured one from the Crystallography Open Database", "space_group": "Pm-3m", "cell": {"a": 4.144}, "sites": [["Ag", "3c", 0, 0.5, 0.5], ["In", "1a", 0, 0, 0]]}}, "values": {"formation_energy_eV_per_atom": -0.041, "energy_above_hull_meV_per_atom": 13, "cohesive_energy_eV_per_atom": 2.79, "band_gap_eV": 0.0, "states_at_fermi_level_per_eV_per_atom": 0.29, "unenhanced_sommerfeld_coefficient_mJ_per_K2_per_mol_of_atoms": 0.69, "density_g_per_cm3": 9.92, "volume_Å3_per_atom": 18.34, "magnetic_order": "none", "dimensions_of_bonding": 3, "is_polar": false, "nearest_neighbours_Å": {"Ag–Ag": 2.96, "Ag–In": 2.96}, "neighbours": {"Ag": "8 Ag at 2.96 Å and 4 In at 2.96 Å [cuboctahedron]", "In": "12 Ag at 2.96 Å [cuboctahedron]"}, "lowest_mixture_of_other_formulas": [{"formula": "Ag10In3", "space_group": "P6_3/m", "share_of_atoms": 0.956, "formation_energy_eV_per_atom": -0.051, "structure_is_by_analogy": true}, {"formula": "AgIn2", "space_group": "Fm-3m", "share_of_atoms": 0.044, "formation_energy_eV_per_atom": -0.066, "structure_is_by_analogy": true}], "energy_above_that_mixture_meV_per_atom": 10}, "measured": ["Measured at an unlisted temperature: a = 4.144 Å (Campbell et al., Canadian Journal of Chemistry, 1970; COD 1510013). The relaxed volume is 3.1% larger.", "Measured: volume 17.79 Å³/atom (diffraction)."], "notes_on_the_results": {"notes": ["The crystal lies 13 meV per atom above another structure of this formula, one built by analogy with a form of Au₃In, in space group Pmmn. That structure has a formation energy of −0.054 eV per atom and 18.3 Å³ per atom, and is listed with 8 atoms in its primitive cell. On its own mesh of k-points, that structure's gap is zero in r²SCAN.", "The AgIn₂ in the mixture lies 19 meV per atom below a measured form, which is in space group I4/mcm (COD 1509415).", "The relaxed crystal is itself among the listed phases, one from the Materials Project, and the Materials Project or the COD lists a sample in its space group.", "No lower state came from starting with parallel spins."]}, "run_times": {"relaxation_and_ground_state": ["r²SCAN single point, 4 runs (4 atoms): from 4 s (500 k-points, light settings) to 13 s (500 k-points, spin-polarised, light settings) on 4 vCPUs (AMD EPYC), summing to 34 s.", "r²SCAN relaxation, 2 runs (4 atoms, 4 steps): 13 s (500 k-points) and 41 s (2,916 k-points) on 4 vCPUs (AMD EPYC).", "r²SCAN single point with band energies (4 atoms, 686 k-points, bands at 118 k-points): 9 s on 4 vCPUs (AMD EPYC).", "Together these used 6.5 vCPU-minutes."]}}